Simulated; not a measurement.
{"formula": "LiZn(SO4)F", "space_group": "Pnma", "property": "band gap", "method": {"name": "HSE06, without phonons or spin–orbit coupling, but for the values that name the coupling", "program": "dft"}, "notes": ["Coordinates of k are in the reciprocal axes of the conventional cell."], "values": {"band_gap_eV": 6.7, "gap_type": "indirect", "valence_top_at": "zone-boundary point k = (0, 0.5, 0)", "conduction_bottom_at": "Γ", "least_direct_gap_eV": 6.9, "least_direct_gap_at": "Γ", "band_gap_with_spin_orbit_eV": 6.7}, "structure": {"cell": {"a": 7.374, "b": 6.298, "c": 7.459}, "sites": [["Li", "4a", 0, 0, 0], ["Zn", "4c", 0.1378, 0.25, 0.2926], ["S", "4c", 0.3663, 0.25, 0.8556], ["O", "4c", 0.0326, 0.25, 0.5367], ["O", "4c", 0.2029, 0.25, 0.9696], ["O", "8d", 0.1348, 0.5618, 0.2355], ["F", "4c", 0.3984, 0.25, 0.3612]], "relaxed_in": "r²SCAN", "starting_structure": "a calculated one from the Materials Project"}, "ground_state": {"method": "r²SCAN", "program": "dft", "energy_above_hull_meV_per_atom": 0, "band_gap_eV": 5.28, "magnetic_order": "none"}, "notes_on_the_results": {"notes": ["Spin–orbit coupling doesn't change the gap in r²SCAN on this structure, and so is taken not to change HSE06's."], "on_the_method": {"known_error": "In our tests on 19 crystals other than halides to which it gave over 6 eV, HSE06 missed the measured gap, mostly an edge of absorption, by 0.65 eV on average, and was usually too narrow."}}, "run_times": {"this_property": ["HSE06 single point with band energies (32 atoms, 3×3×3 k-mesh, bands at 7 k-points): 28 s on 16 vCPUs (AMD EPYC).", "r²SCAN+SOC single point with band energies (32 atoms, 36 k-points, with a search for the band edges over many further k-points): 21 s on 16 vCPUs (AMD EPYC).", "Together these used 13 vCPU-minutes.", "Of these, the runs added for a study of the band edges with spin–orbit coupling (methods run: r²SCAN+SOC) used 5.6 vCPU-minutes.", "A calculation may also rest on runs that weren't added for it."]}}